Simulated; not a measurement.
{"formula": "MgMn3I8", "space_group": "R-3m", "property": "electric field gradients and quadrupole couplings", "method": {"name": "r²SCAN+U+rVV10 (U = 1.7 eV on Mn)", "program": "dft", "known_error": "These runs use the DFT code's usual PAW data, as the ground state did."}, "notes": ["The gradients are for atoms at rest. Vzz is the tensor's principal value of largest size. A coupling is the size of eQVzz/h, for the isotope's tabulated quadrupole moment Q (Stone, IAEA, INDC(NDS)-0833, 2021). A site's number counts its element's sites in the structure's order.", "Spin–orbit coupling is left out, which can move the gradients at and beside I. In our tests it moved some heavy elements' by next to nothing, and Bi's in Bi₂Se₃ by over half.", "The gradients are those of the magnetic state, whose order, uneven filling of the orbitals or slight distortion can give a site a gradient or an asymmetry that the structure's symmetry forbids. Where it makes a site's atoms differ, the largest is given. An NQR line leaves out the hyperfine field of that order, which would split it.", "The remaining notes are on the crystal's structure and ground state.", "In our tests on five chlorides and bromides, the gap in r²SCAN with a U was up to 1.5 eV too narrow.", "With spin–orbit coupling a gap in r²SCAN+U+rVV10 is usually too narrow, so it needn't be nearer the real one than the gap without.", "r²SCAN+U+rVV10 can choose the wrong magnetic order, or give one to a crystal that really has none."], "caution": "The crystal's structure or ground state is in some doubt; see the notes after the results.", "values": {"sites": {"Mg": {"Vzz_1e21_V_per_m2": 0.0}, "Mn": {"Vzz_1e21_V_per_m2": -0.036, "asymmetry": 0.21, "isotope": "55Mn", "quadrupole_coupling_size_MHz": 0.29, "highest_NQR_line_MHz": 0.086}, "I1": {"Vzz_1e21_V_per_m2": -4.58, "asymmetry": 0.0, "Vzz_axis": "along c", "isotope": "127I", "quadrupole_coupling_size_MHz": 76.1, "highest_NQR_line_MHz": 22.8}, "I2": {"Vzz_1e21_V_per_m2": -4.85, "asymmetry": 0.41, "Vzz_axis": "at 40° to its shortest bond (to Mg)", "isotope": "127I", "quadrupole_coupling_size_MHz": 80.7, "highest_NQR_line_MHz": 23.5}}}, "structure": {"cell": {"a": 8.292, "c": 20.612}, "sites": [["Mg", "3a", 0, 0, 0], ["Mn", "9e", 0.5, 0, 0], ["I", "6c", 0, 0, 0.2525], ["I", "18h", 0.1666, 0.8334, 0.5857]], "relaxed_in": "r²SCAN+U+rVV10 (U = 1.7 eV on Mn)", "starting_structure": "a calculated one from the Alexandria database"}, "ground_state": {"method": "r²SCAN+U+rVV10", "program": "dft", "energy_above_hull_meV_per_atom": 0, "magnetic_order": "antiferromagnetic"}, "notes_on_the_results": {"notes": ["By Löwdin's projections in the DFT code, I1's p orbital along the axis of Vzz holds 1.86 electrons, and the two across it 1.83 each on average; I2's p orbital along the axis of Vzz holds 1.88 electrons, and the two across it 1.84 each on average. These counts move charge from anions to cations, so they compare only between sites with like neighbours, and to about 0.03 electron. In our tests an imbalance of under 0.2 electron followed the gradient poorly.", "At Mg, Vzz is under 0.005 in size, and is counted as zero.", "The remaining notes are on the crystal's structure and ground state.", "The crystal's relaxation began in space group C2/m with 12 atoms in the primitive cell, and ended within 0.03 Å of the higher symmetry of space group R-3m.", "The ground state's band edges weren't searched for again with spin–orbit coupling, so its gap with that may be too wide."]}, "run_times": {"this_property": ["r²SCAN+U+rVV10 single point with electric field gradients (24 atoms, 60 k-points, spin-polarised): 52 s on 16 vCPUs (Intel Xeon).", "r²SCAN+U+rVV10 single point (24 atoms, 60 k-points, spin-polarised): 1.9 min on 16 vCPUs (Intel Xeon).", "Together these used 43 vCPU-minutes."]}}